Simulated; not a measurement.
{"material": "amorphous Nb₂O₅", "defect": "interstitial Cl", "method": "These results are calculated by density functional theory, in the hybrid HSE06 unless a key names another functional. The film is modelled by 6 periodic cells, with no surface, which were chosen from 8 for a low energy and a wide gap. First the learned potential PET-MAD-S 1.6 quenched them from the melt at about 60 K/ps, with springs to keep hot anions from pairing. r²SCAN then aged each by keeping whichever of over 100 local disturbances lowered it, and r²SCAN+rVV10 relaxed it to zero stress. Plain r²SCAN then relaxed its atoms once more. Each site is a random hollow of a cell. The film only relaxes about the defect, and isn't melted or annealed with it, so an impurity that was there during growth may be bonded otherwise. The search can move the defect by a bond or more, and to another place at each charge. Our plane-wave PAW DFT code relaxed each charge at fixed volume and spin, first in r²SCAN (500 eV) from distorted starts and from the neighbouring charges' structures, and then in HSE06 (450 eV) from the best of those, at Γ. Spin–orbit coupling and zero-point motion are left out. Charged cells have Kumagai and Oba's correction, and vertical levels that of Gake et al., both in our own code, with the film's dielectric constants from perturbation theory in r²SCAN, at Γ in one to three of its cells.", "known_error": "In our tests, mostly on vacancies, H and main-group guests in oxides and nitrides, a site's thermodynamic level in HSE06 moved by 0.05 eV in VASP at the same structures (root mean square), by 0.2 in a cell four times as large, and by 0.2 with 60% more starts, which moved a mean of six sites by 0.1. Most hardly moved, and a few by 1 eV or more. Those starts moved HSE06's vertical levels by 0.4 eV, and formation energies in both HSE06 and r²SCAN by 0.2, apart from two sites in Si₃N₄. Where we compared them, HSE06's gaps of such cells lay from about 1.5 eV under measured ones (SiO₂ and AlN) to about 1 over (Nb₂O₅), so whether a level near an edge is in a real film's gap isn't settled.", "check_against_measurements": "In HSE06, eleven vertical levels in amorphous oxides were 0.9 eV from measured absorption, photoemission and detrapping energies (root mean square), which misses our bar of 0.6, though an absorption also has the attraction that these leave out. The error in a change was 1.2 eV, against 2.1 for predicting none. HSE06's thermodynamic levels in two silicate glasses failed against redox potentials in melts: under 80% of pairs were in order, and changes were worse than predicting none. A melt compensates each charge and these cells don't, and the errors follow the defect's charge, by about 1 eV for each unit.", "warnings": ["Some of these results are doubtful; see the notes after them."], "definitions": "A level is the Fermi level at which two relaxed charges are equal in energy, whatever barrier lies between them. A vertical level keeps the atoms of its first charge, and has no attraction between electron and hole. Each method's edges are its own highest filled and lowest empty levels of the same cell with nothing added. They can be tail states, and they and the film's own traps can lie on the miscoordinated atoms that a fast quench leaves. U is the level at which a charge gains an electron less that at which it loses one. It is given only at sites where every carrier is on or beside the defect, so its mean needn't be the difference of the mean levels. A carrier counts as spread if under about half of it lies in a sphere of 15 atoms' volume. So small a cell can't hold a shallow, hydrogen-like state. A state with no unpaired electron is spin-restricted. Each method has its own state of each charge, which is the lowest that it found, except that one with a spread carrier has to be 0.7 eV lower to count, and one with a carrier trapped elsewhere 0.5 eV. Charges that weren't tried can be lower, as the film itself can trap further carriers. A bond is any contact within 0.45 Å of the covalent radii's sum that no third atom bridges at over 80°. Formation energies have the Fermi level at the method's own valence edge, and exchange atoms with Cl₂ molecules. They leave out what the glass itself gained, where undoing the defect shows a gain. An atom's spin or share is that in its Voronoi cell.", "charges_tried": ["+1", "0", "−1"], "site": "6 of 6", "place_angstrom": [1.01, 2.84, 0.86], "the_host_cells_atoms_by_number_of_bonds_in_r2scan": {"Nb": {"5": 9, "6": 20, "7": 1}, "O": {"2": 53, "3": 22}}, "structure_before_relaxing_made_from_the_r2scan_host": {"lattice_angstrom": [[11.808, 0.078, 0.172], [0.081, 12.061, 0.189], [0.17, 0.193, 11.564]], "positions_angstrom": {"Nb1": [1.4, 2.1, 8.36], "Nb2": [10.5, 6.53, 1.92], "Nb3": [9.65, 1.28, 10.69], "Nb4": [4.35, 5.59, 1.29], "Nb5": [10.53, -0.18, 7.41], "Nb6": [2.66, 8.62, 11.53], "Nb7": [7.25, 11.59, 5.54], "Nb8": [3.78, 3.42, 11.04], "Nb9": [8.13, 6.07, 8.19], "Nb10": [0.38, 10.86, 0.09], "Nb11": [7.42, 11.78, 2.17], "Nb12": [10.66, 3.67, 7.76], "Nb13": [3.9, 12.07, 6.89], "Nb14": [3.47, 6.8, 9.14], "Nb15": [1.7, 10.19, 8.16], "Nb16": [0.68, 6.82, 7.58], "Nb17": [5.21, 10.24, 10.02], "Nb18": [7.76, 9.81, 8.14], "Nb19": [9.31, 5.23, 4.68], "Nb20": [3.85, 11.84, 0.8], "Nb21": [2.68, 10.87, 4.25], "Nb22": [6.18, 6.66, 3.49], "Nb23": [5.4, 8.5, 6.5], "Nb24": [10.26, 8.27, 10.38], "Nb25": [0.39, 8.08, 4.06], "Nb26": [10.78, 11.49, 3.69], "Nb27": [6.91, 3.83, 10.69], "Nb28": [8.99, 3.09, 1.9], "Nb29": [7.23, 8.33, 1.03], "Nb30": [9.76, 2.01, 5.07], "O31": [9.65, 0.31, 9.01], "O32": [8.76, 11.16, 7.08], "O33": [6.53, 8.37, 2.99], "O34": [4.56, 5.55, 3.13], "O35": [7.86, 4.0, 0.78], "O36": [9.3, 9.25, 8.92], "O37": [8.95, 4.15, 8.1], "O38": [3.13, 1.52, 7.48], "O39": [3.54, 11.09, 2.6], "O40": [8.52, 8.05, 11.17], "O41": [2.12, 8.45, 7.82], "O42": [8.92, 11.32, 3.78], "O43": [4.06, 8.52, 9.94], "O44": [11.63, 10.32, 7.73], "O45": [5.38, 2.93, 10.02], "O46": [1.07, 11.57, 3.88], "O47": [8.59, 12.14, 0.4], "O48": [10.52, 1.47, 3.41], "O49": [10.65, 0.1, 5.48], "O50": [1.2, 9.24, 1.0], "O51": [8.76, 3.35, 3.97], "O52": [7.39, 7.77, 7.79], "O53": [10.42, 3.85, 5.63], "O54": [1.55, 10.18, 10.07], "O55": [5.68, 9.51, 8.2], "O56": [1.85, -0.2, 0.31], "O57": [0.6, 7.28, 5.76], "O58": [7.88, 1.55, 2.22], "O59": [11.63, 7.89, 9.05], "O60": [11.06, 9.59, 4.28], "O61": [0.93, 3.16, 7.03], "O62": [9.0, 7.5, 2.02], "O63": [0.61, 0.41, 8.04], "O64": [2.15, 5.81, 8.1], "O65": [5.83, 7.07, 5.28], "O66": [11.31, 5.48, 7.65], "O67": [4.27, 9.58, 5.63], "O68": [11.33, 2.8, 9.3], "O69": [7.06, 9.7, 6.09], "O70": [6.43, 11.58, 3.91], "O71": [2.22, 11.02, 6.42], "O72": [6.16, 9.24, 11.4], "O73": [7.09, 10.8, 9.58], "O74": [10.04, 2.34, 0.6], "O75": [3.72, 12.33, 5.03], "O76": [10.76, 6.7, 0.09], "O77": [7.69, 5.64, 3.65], "O78": [3.58, 10.91, 8.48], "O79": [8.21, 2.59, 10.23], "O80": [10.92, 9.77, 11.18], "O81": [10.13, 4.73, 2.36], "O82": [9.44, 6.61, 9.2], "O83": [2.89, 4.44, 0.81], "O84": [3.63, 1.73, 0.57], "O85": [8.56, 5.84, 6.23], "O86": [6.29, 6.77, 12.87], "O87": [10.43, 6.61, 4.22], "O88": [5.85, 12.08, 6.72], "O89": [8.09, 1.23, 5.4], "O90": [7.86, 10.03, 1.57], "O91": [5.8, 11.97, 1.4], "O92": [12.19, 7.25, 2.57], "O93": [4.55, 7.18, 7.61], "O94": [3.89, 10.16, 11.7], "O95": [3.44, 7.24, 1.1], "O96": [5.35, 4.08, 0.52], "O97": [11.53, 12.59, 11.05], "O98": [1.99, 9.0, 4.07], "O99": [11.13, 11.21, 1.91], "O100": [4.16, 5.46, 10.14], "O101": [2.41, 2.93, 9.84], "O102": [6.97, 5.29, 9.54], "O103": [1.99, 7.28, 10.41], "O104": [4.86, 12.02, 10.57], "O105": [10.28, 1.85, 7.01], "Cl106": [1.01, 2.84, 0.86]}}, "gap_in_hse06_ev": 4.32, "gap_in_r2scan_ev": 3.23, "levels": [{"charges": "+1/0", "above_valence_edge_in_hse06_ev": 2.63, "below_conduction_edge_in_hse06_ev": 1.69, "above_valence_edge_in_r2scan_ev": 1.62}, {"charges": "0/−1", "above_valence_edge_in_hse06_ev": 0.89, "below_conduction_edge_in_hse06_ev": 3.43, "above_valence_edge_in_r2scan_ev": 0.12}, {"charges": "+1/−1", "above_valence_edge_in_hse06_ev": 1.76, "below_conduction_edge_in_hse06_ev": 2.56, "above_valence_edge_in_r2scan_ev": 0.87}], "vertical_levels": [{"from_charge": "0", "to_charge": "−1", "above_valence_edge_in_hse06_ev": 3.0, "below_conduction_edge_in_hse06_ev": 1.32}], "u_by_charge_in_hse06_ev": {"0": -1.74}, "states_in_hse06": [{"charge": "+1", "unpaired_electrons": 0, "carriers": "on or beside the defect", "lowest_of_the_charges_tried_at_fermi_levels": "below 1.76 eV", "formation_energy_in_hse06_ev": -1.57, "formation_energy_in_r2scan_ev": -0.89, "correction_included_in_hse06_ev": 0.15, "bonds_of_the_added_Cl": "O at 1.66 Å", "new_bonds_between_anions": ["O83–Cl106 at 1.66 Å"], "other_minima": [{"uncorrected_energy_over_this_in_hse06_ev": 0.92, "unpaired_electrons": 0}], "unpaired_electrons_tried_in_either_method": [0, 2], "starts": {"HSE06": 2, "r²SCAN": 28}, "largest_force_ev_per_angstrom": 0.037, "relaxed_positions_of_atoms_that_moved_over_0.15_angstrom": {"Nb4": [4.58, 5.69, 0.98], "Nb7": [7.22, 11.63, 5.68], "Nb8": [3.8, 3.3, 10.91], "Nb22": [6.05, 6.54, 3.62], "O33": [6.32, 8.14, 2.86], "O34": [4.63, 5.52, 2.87], "O40": [8.57, 8.21, 11.17], "O42": [9.02, 11.36, 3.59], "O45": [5.34, 2.92, 9.87], "O81": [10.09, 4.73, 2.18], "O83": [2.77, 4.34, 0.79], "O86": [6.35, 6.7, 12.45], "O90": [7.75, 10.02, 1.67], "O96": [5.28, 3.93, 0.44], "O100": [4.11, 5.55, 10.4], "Cl106": [1.84, 3.76, 2.05]}}, {"charge": "0", "unpaired_electrons": 1, "carriers": "on or beside the defect", "formation_energy_in_hse06_ev": 1.06, "formation_energy_in_r2scan_ev": 0.72, "bonds_of_the_added_Cl": "Nb at 2.65 Å", "atoms_with_most_spin": [{"atom": "Cl106", "spin": 0.6}, {"atom": "O92", "spin": 0.39, "from_the_added_atom_angstrom": 2.4, "bonds": "Nb at 1.96, Nb at 1.99 Å"}], "other_minima": [{"uncorrected_energy_over_this_in_hse06_ev": -0.1, "unpaired_electrons": 1, "carriers": "some trapped elsewhere in the film"}, {"uncorrected_energy_over_this_in_hse06_ev": 0.11, "unpaired_electrons": 1}], "unpaired_electrons_tried_in_either_method": [1], "starts": {"HSE06": 3, "r²SCAN": 27}, "largest_force_ev_per_angstrom": 0.045, "relaxed_positions_of_atoms_that_moved_over_0.15_angstrom": {"Nb7": [7.21, 11.66, 5.71], "O42": [9.08, 11.34, 3.51], "O48": [10.68, 1.47, 3.48], "O57": [0.32, 7.58, 5.9], "O60": [11.15, 9.56, 4.16], "O70": [6.59, 11.58, 4.01], "O99": [11.35, 11.27, 1.92], "O100": [4.09, 5.4, 9.99], "Cl106": [1.51, 5.68, 3.67]}}, {"charge": "−1", "unpaired_electrons": 0, "lowest_of_the_charges_tried_at_fermi_levels": "above 1.76 eV", "formation_energy_in_hse06_ev": 1.95, "formation_energy_in_r2scan_ev": 0.85, "correction_included_in_hse06_ev": -0.05, "bonds_of_the_added_Cl": "Nb at 2.52, Nb at 2.76 Å", "unpaired_electrons_tried_in_either_method": [0, 2], "starts": {"HSE06": 2, "r²SCAN": 21}, "largest_force_ev_per_angstrom": 0.02, "relaxed_positions_of_atoms_that_moved_over_0.15_angstrom": {"Nb7": [7.21, 11.62, 5.7], "Nb16": [0.56, 6.92, 7.4], "Nb25": [0.47, 8.06, 4.19], "O42": [9.06, 11.35, 3.48], "O44": [11.62, 10.42, 7.85], "O57": [-0.13, 7.97, 6.01], "O60": [11.14, 9.61, 4.11], "O66": [11.25, 5.53, 7.47], "O70": [6.59, 11.55, 4.0], "O72": [6.15, 9.08, 11.37], "O99": [11.33, 11.3, 1.88], "O100": [4.05, 5.4, 10.02], "O104": [4.97, 11.93, 10.62], "Cl106": [1.78, 6.1, 5.07]}}], "notes_on_the_results": {"warnings": ["A later check found that this learned potential's quench tends to leave Nb₂O₅ too open. We haven't tested how that affects the defects."]}}